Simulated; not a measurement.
{"material": "amorphous SiO₂/largely crystalline HfO₂ with an oxide layer of Ga, at 10.9×10¹⁴ cations/cm²", "family": "thinner and thicker dipole layers between amorphous silica and largely crystalline hafnia", "design": {"dopant": "Ga", "codopant": null, "share": 50, "cations": 12}, "added_cations_1e14_per_cm2": {"Ga": 10.88}, "method": "Learned potentials made this structure. NEP89 quenched the two films, and PET-MAD relaxed them, and then, with every mass set to 25 u, melted the middle of the stack at 5000 K, held it at 3200 K for 4.5 ps, cooled it to 1400 K in 9 ps and then to 100 K, and relaxed it. r²SCAN at 500 eV (PAW, Γ point, dipole correction) then relaxed it for up to 12 steps, towards 0.12 eV/Å. Atoms tagged 0 stayed where the potentials put them, and those tagged 2 moved as one body. The undoped stacks' and crystalline oxides' values were calculated beforehand in the DFT code, with the same PAW files. A threshold shift is the vacuum step of a blank, which is the same stack with a layer of HfO₂, less this stack's. The blank's layer has as many cations as this one. What HSE06 adds to the blank is taken from a blank with eight. No cell was tested for whether bonds still join the silica to the hafnia.", "check_against_measurements": "At this dose the method failed its check. With La, Al and Y, mean shifts from the blank were 0.37 V off, where predicting no shift gives 0.29, though the three came out in the measured order. From the stack with no layer, which wasn't the check's zero, they were 0.20 V off. The measured values were interpolated or scaled from other doses, and the other elements and quantities are unchecked at this one. No measured shift was compared for Ga.", "limits": "There is no silicon channel, gate metal or fixed charge, and the layer was put at the interface by hand. The potentials have no explicit long-range electrostatics. PET-MAD's energies favour large dipoles more than r²SCAN's do, so it probably exaggerates differences between layers. The slab's free faces can set its gap. The melt's height is fixed by an assumed volume for each oxide, which the added thickness mostly repeats.", "note": "This is one small glass. Its step scatters from glass to glass by 0.6 to 1.2 V, depending on the layer, so only the mean of many is a prediction. A state's shares are as the DFT code divides it among the atoms, and another division would give other shares.", "zero_of_the_shifts": "The blank only adds HfO₂ to HfO₂, which should shift nothing, yet its vacuum step lies 0.41 ± 0.05 V from that of the stack with no layer, for an unknown cause. So the zero of these shifts is unsure by about that much, and those from the blank were mostly more negative than the measured ones.", "threshold_shift_of_all_cells_V": {"mean": 0.132, "standard_error": 0.076, "cells": 128, "mean_from_the_stack_with_no_layer": 0.542}, "r2SCAN": {"vacuum_step_hafnia_less_silica_eV": -2.943, "slab_gap_eV": 3.245, "highest_filled_state_shares": {"O": 0.95, "Si": 0.03, "Hf": 0.01, "Ga": 0.01}, "lowest_empty_state_shares": {"O": 0.56, "Si": 0.01, "Hf": 0.13, "Ga": 0.3}, "threshold_shift_V": 0.872, "largest_force_left_eV_per_angstrom": 0.076, "dopants": {"Ga": {"effective_coordination_number": 4.24, "oxygen_bond_angstrom": 1.89, "share_of_its_oxygens_on_Si": 0.22, "share_of_its_oxygens_on_Hf": 0.66}}, "Si_O_Si_bridges": 43, "oxygens_on_one_Si": 10, "O_O_bonds": 0}, "structure_from_the_learned_potentials": {"cell_angstrom": [10.5, 10.5, 30.0], "elements": "O O O Si O O Si Si O O O O O O Si O O Si Si O O O Si O O Si Si Si Si O O O Si Si O O O O O O O O O Si O Si O O O O O O Si Si Si O Si O Si O Si O O Si O Si Si O O O O O O O Hf Hf O O O Hf O O O Hf O Hf Hf O O O O Hf O Hf O O Hf O Hf O Hf O O Hf O Hf O O O O O O Hf O O O O Hf Hf Hf O O O O O Hf O Hf O O O Hf Hf Hf O O Hf O Hf O O O O O O Ga O Ga Ga O O O O O O O O O Ga O O Ga O Ga Ga Ga O Ga Ga O Ga O Ga O", "tags": "010101000100110001111001111100000010100001110011001100111000000011110011212111122111122221111111211112222122122221112211222111121211211221221121111111111111111111111111111111", "positions_angstrom": [[1.491, 1.993, 8.953], [2.6, 3.794, 10.66], [9.067, 2.102, 5.447], [2.224, 4.102, 12.204], [9.126, 8.83, 7.605], [3.382, 9.723, 11.315], [10.117, 4.784, 8.329], [3.852, 3.66, 6.616], [1.049, 8.034, 7.672], [5.36, 8.673, 9.978], [8.272, 7.332, 5.605], [5.706, 0.946, 8.174], [7.406, 2.24, 9.78], [0.419, 10.115, 9.17], [5.2, 6.271, 7.231], [8.322, 10.027, 5.41], [3.523, 3.583, 8.176], [0.679, 0.991, 9.98], [3.043, 8.306, 11.994], [3.801, 4.009, 15.322], [7.606, 7.75, 10.792], [2.605, 4.09, 5.704], [10.39, 8.672, 8.608], [0.757, 4.754, 12.248], [9.248, 6.214, 11.934], [8.41, 2.222, 11.065], [6.632, 9.018, 10.878], [9.87, 4.825, 11.468], [1.323, 4.971, 6.079], [8.034, 4.657, 5.801], [4.728, 7.453, 6.225], [4.507, 6.543, 8.678], [7.152, 0.854, 8.925], [3.943, 8.838, 6.521], [1.677, 7.993, 12.772], [4.949, 4.838, 6.526], [10.172, 4.765, 9.892], [9.481, 3.463, 7.625], [6.614, 1.457, 5.728], [8.233, 0.871, 7.706], [0.058, 4.29, 5.339], [7.351, 10.198, 10.011], [2.183, 2.862, 13.22], [4.085, 7.936, 9.358], [1.112, 4.947, 7.707], [1.286, 8.006, 6.059], [9.772, 1.534, 10.543], [5.524, 3.708, 13.293], [4.82, 10.1, 6.094], [6.773, 6.34, 7.492], [8.797, 3.654, 11.736], [10.078, 7.821, 9.952], [9.26, 3.594, 6.008], [5.319, 1.043, 6.584], [2.859, 2.782, 9.411], [1.637, 0.959, 11.308], [4.468, 4.733, 13.942], [9.29, 6.03, 7.69], [9.034, 8.709, 5.98], [0.013, 8.662, 5.331], [8.076, 6.075, 6.608], [2.578, 8.879, 5.671], [1.52, 6.485, 5.582], [8.101, 0.973, 6.084], [6.344, 9.409, 12.427], [3.272, 0.816, 11.358], [9.142, 7.682, 11.284], [3.191, 7.412, 10.635], [3.565, 8.89, 8.1], [4.25, 2.17, 6.188], [3.807, 1.6, 10.029], [7.579, 1.507, 12.258], [6.924, 5.384, 23.963], [5.189, 6.079, 14.403], [4.211, 5.621, 24.062], [0.473, 0.454, 16.208], [10.253, 7.846, 20.05], [1.637, 0.073, 20.469], [0.743, 4.366, 15.38], [4.328, 1.718, 24.102], [8.235, 0.269, 24.104], [7.229, 2.378, 15.119], [7.268, 3.798, 20.762], [8.406, 7.298, 20.325], [2.276, 1.448, 15.601], [6.993, 7.311, 23.276], [1.429, 3.577, 22.493], [5.29, 7.334, 24.495], [0.009, 3.501, 24.082], [1.207, 0.814, 18.047], [8.942, 5.542, 19.534], [0.502, 5.21, 19.825], [6.046, 4.825, 16.969], [8.829, 2.108, 20.019], [8.316, 1.468, 21.828], [3.291, 9.423, 15.924], [9.586, 9.091, 23.898], [2.118, 6.362, 20.878], [4.061, 5.751, 20.385], [4.31, 7.675, 20.057], [5.951, 0.883, 18.707], [8.052, 8.069, 24.669], [8.338, 6.194, 22.131], [9.202, 5.121, 23.656], [5.719, 1.968, 22.669], [2.119, 2.238, 19.174], [2.742, 2.128, 23.02], [4.922, 5.408, 22.248], [0.38, 1.885, 21.949], [2.357, 5.034, 23.499], [3.006, 0.01, 24.262], [8.511, 9.025, 22.187], [6.413, 3.89, 22.514], [7.436, 2.583, 18.537], [2.735, 3.387, 17.788], [2.225, 3.869, 20.588], [10.285, 6.781, 24.142], [4.201, 8.948, 23.732], [5.984, 1.833, 13.293], [0.309, 9.602, 19.141], [4.659, 3.668, 24.577], [5.519, 0.029, 24.222], [8.046, 3.308, 23.561], [7.628, 7.972, 18.372], [6.43, 6.382, 19.88], [7.079, 4.652, 18.844], [10.492, 3.213, 19.501], [9.413, 1.813, 23.439], [8.806, 4.804, 16.88], [0.234, 0.363, 24.049], [3.38, 9.55, 21.96], [3.502, 9.647, 19.945], [6.855, 0.128, 22.596], [0.121, 5.933, 16.292], [9.344, 0.331, 19.57], [2.905, 7.361, 23.958], [1.715, 0.232, 22.528], [4.264, 1.265, 12.551], [1.321, 6.838, 22.75], [5.826, 8.782, 22.329], [4.93, 1.828, 17.007], [0.087, 5.144, 22.012], [0.863, 8.807, 22.865], [6.461, 0.38, 20.498], [8.517, 9.911, 15.146], [5.734, 7.862, 18.731], [7.241, 10.488, 17.376], [2.98, 8.0, 17.129], [2.215, 8.454, 14.492], [4.562, 7.047, 17.427], [2.234, 8.754, 18.625], [0.923, 5.911, 18.088], [9.387, 8.771, 12.435], [3.309, 5.136, 12.877], [6.503, 8.105, 15.575], [4.915, 4.376, 19.184], [9.395, 7.425, 15.528], [9.726, 1.897, 16.067], [8.27, 8.761, 16.726], [5.566, 0.266, 14.79], [0.737, 9.617, 14.69], [8.563, 3.253, 16.056], [10.064, 9.394, 17.289], [3.947, 0.657, 15.923], [5.661, 8.878, 14.039], [5.736, 6.461, 16.052], [3.962, 8.356, 13.452], [7.285, 0.649, 15.708], [4.456, 3.702, 17.185], [1.887, 7.181, 15.857], [9.656, 8.748, 14.188], [5.002, 9.575, 18.495], [2.079, 3.206, 14.996], [3.856, 1.173, 19.504]]}, "structure_after_r2SCAN": {"cell_angstrom": [10.5, 10.5, 30.0], "elements": "O O O Si O O Si Si O O O O O O Si O O Si Si O O O Si O O Si Si Si Si O O O Si Si O O O O O O O O O Si O Si O O O O O O Si Si Si O Si O Si O Si O O Si O Si Si O O O O O O O Hf Hf O O O Hf O O O Hf O Hf Hf O O O O Hf O Hf O O Hf O Hf O Hf O O Hf O Hf O O O O O O Hf O O O O Hf Hf Hf O O O O O Hf O Hf O O O Hf Hf Hf O O Hf O Hf O O O O O O Ga O Ga Ga O O O O O O O O O Ga O O Ga O Ga Ga Ga O Ga Ga O Ga O Ga O", "tags": "010101000100110001111001111100000010100001110011001100111000000011110011212111122111122221111111211112222122122221112211222111121211211221221121111111111111111111111111111111", "positions_angstrom": [[1.491, 1.993, 8.953], [2.468, 3.956, 10.538], [9.067, 2.102, 5.447], [2.158, 4.226, 12.09], [9.126, 8.83, 7.605], [3.29, 9.763, 11.197], [10.117, 4.784, 8.329], [3.852, 3.66, 6.616], [1.049, 8.034, 7.672], [5.319, 8.686, 9.958], [8.272, 7.332, 5.605], [5.706, 0.946, 8.174], [7.365, 2.249, 9.772], [0.387, 10.111, 9.205], [5.2, 6.271, 7.231], [8.322, 10.027, 5.41], [3.523, 3.583, 8.176], [0.643, 1.008, 9.973], [2.964, 8.341, 11.876], [3.788, 4.084, 15.144], [7.581, 7.699, 10.618], [2.605, 4.09, 5.704], [10.39, 8.672, 8.608], [0.664, 4.785, 12.257], [9.161, 6.228, 11.917], [8.367, 2.231, 11.052], [6.633, 8.978, 10.794], [9.786, 4.835, 11.458], [1.323, 4.971, 6.079], [8.034, 4.657, 5.801], [4.728, 7.453, 6.225], [4.507, 6.543, 8.678], [7.152, 0.854, 8.925], [3.943, 8.838, 6.521], [1.586, 8.018, 12.627], [4.949, 4.838, 6.526], [10.113, 4.748, 9.894], [9.481, 3.463, 7.625], [6.614, 1.457, 5.728], [8.233, 0.871, 7.706], [0.058, 4.29, 5.339], [7.363, 10.184, 9.985], [2.249, 2.947, 13.049], [4.066, 7.933, 9.326], [1.112, 4.947, 7.707], [1.286, 8.006, 6.059], [9.735, 1.568, 10.525], [5.394, 3.719, 13.035], [4.82, 10.1, 6.094], [6.773, 6.34, 7.492], [8.727, 3.656, 11.746], [10.099, 7.747, 9.898], [9.26, 3.594, 6.008], [5.319, 1.043, 6.584], [2.821, 2.841, 9.412], [1.557, 0.992, 11.33], [4.423, 4.795, 13.733], [9.29, 6.03, 7.69], [9.034, 8.709, 5.98], [0.013, 8.662, 5.331], [8.076, 6.075, 6.608], [2.578, 8.879, 5.671], [1.52, 6.485, 5.582], [8.101, 0.973, 6.084], [6.373, 9.336, 12.345], [3.187, 0.852, 11.408], [9.095, 7.654, 11.167], [3.131, 7.418, 10.561], [3.565, 8.89, 8.1], [4.25, 2.17, 6.188], [3.774, 1.745, 10.172], [7.516, 1.488, 12.222], [6.987, 5.39, 23.693], [5.24, 6.096, 14.166], [4.275, 5.627, 23.792], [0.373, 0.492, 15.975], [10.273, 7.829, 19.794], [1.642, 0.019, 20.216], [0.712, 4.331, 15.234], [4.392, 1.724, 23.832], [8.299, 0.275, 23.834], [7.079, 2.388, 15.0], [7.261, 3.738, 20.444], [8.429, 7.336, 20.068], [2.207, 1.451, 15.373], [7.057, 7.317, 23.006], [1.493, 3.583, 22.223], [5.354, 7.34, 24.225], [0.073, 3.507, 23.812], [1.175, 0.788, 17.798], [8.955, 5.558, 19.331], [0.47, 5.16, 19.575], [6.07, 4.816, 16.725], [8.741, 2.027, 19.715], [8.401, 1.473, 21.582], [3.238, 9.416, 15.747], [9.65, 9.097, 23.628], [2.104, 6.347, 20.616], [4.019, 5.669, 20.129], [4.27, 7.59, 19.806], [5.888, 0.871, 18.4], [8.116, 8.075, 24.399], [8.402, 6.2, 21.861], [9.265, 5.126, 23.386], [5.782, 1.973, 22.399], [2.088, 2.187, 18.925], [2.806, 2.133, 22.75], [4.986, 5.414, 21.978], [0.477, 1.882, 21.704], [2.421, 5.039, 23.229], [3.07, 0.016, 23.992], [8.574, 9.03, 21.917], [6.477, 3.895, 22.244], [7.487, 2.644, 18.081], [2.683, 3.338, 17.544], [2.269, 3.87, 20.314], [10.348, 6.786, 23.872], [4.265, 8.954, 23.462], [5.914, 1.874, 13.218], [0.316, 9.571, 18.864], [4.722, 3.674, 24.307], [5.583, 0.034, 23.952], [8.11, 3.314, 23.291], [7.63, 7.927, 18.124], [6.45, 6.369, 19.648], [7.143, 4.718, 18.566], [10.441, 3.161, 19.289], [9.477, 1.819, 23.169], [8.738, 4.825, 16.786], [0.298, 0.369, 23.779], [3.438, 9.54, 21.697], [3.476, 9.573, 19.69], [6.919, 0.134, 22.326], [0.045, 5.888, 16.086], [9.354, 0.277, 19.343], [2.968, 7.367, 23.688], [1.779, 0.237, 22.259], [4.144, 1.151, 12.678], [1.385, 6.844, 22.48], [5.89, 8.788, 22.059], [4.852, 1.83, 16.773], [0.128, 5.131, 21.761], [0.927, 8.813, 22.595], [6.621, 0.602, 20.175], [8.505, 9.905, 14.926], [5.724, 7.788, 18.498], [7.208, 10.471, 17.152], [2.955, 7.935, 16.886], [2.143, 8.473, 14.334], [4.558, 7.023, 17.174], [2.221, 8.703, 18.373], [0.907, 5.865, 17.855], [9.321, 8.819, 12.242], [3.229, 5.28, 12.752], [6.509, 8.091, 15.41], [4.887, 4.361, 18.882], [9.352, 7.408, 15.302], [9.535, 1.864, 15.978], [8.23, 8.722, 16.466], [5.55, 0.209, 14.659], [0.681, 9.65, 14.498], [8.304, 3.164, 16.201], [10.029, 9.384, 17.048], [3.88, 0.649, 15.646], [5.604, 8.857, 13.898], [5.768, 6.437, 15.822], [3.893, 8.363, 13.316], [7.295, 0.633, 15.476], [4.425, 3.716, 16.984], [1.814, 7.16, 15.654], [9.634, 8.741, 13.972], [5.061, 9.526, 18.364], [2.079, 3.231, 14.829], [3.822, 1.107, 19.244]]}, "run_times": ["melt and quench of 2 cells with the learned potential PET-MAD, 64 runs (174 atoms): 2,351 to 6,699 s each on 4 vCPUs (AMD EPYC, Intel Xeon).", "r²SCAN relaxation, 128 runs (174 atoms): 99 to 1,350 s each on 16 vCPUs (AMD EPYC, Intel Xeon).", "HSE06 single point, 4 runs (174 atoms): 418 to 975 s each on 16 vCPUs (AMD EPYC, Intel Xeon)."]}